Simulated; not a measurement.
{"formula": "BeF2", "space_group": "P4_12_12", "property": "effective masses", "method": {"name": "r²SCAN without spin–orbit coupling or phonons, as the bare bands' conductivity masses, averaged over each edge's carriers at 300 K", "program": "The DFT code and BoltzTraP2 26.3.1", "known_error": "We have no test on bands as narrow as its holes', whose masses depend strongly on the functional, and whose real carriers often hop as small polarons, while in our tests the electrons' masses of 12 semiconductors were 8% off HSE06's."}, "notes": ["A carrier's mass is the harmonic mean over directions.", "The distance to the next band is the least at one k-point, among the states within 0.1 eV of the edge.", "A density-of-states mass gives the effective density of states at 300 K, and can lie under the conductivity mass where a band isn't parabolic.", "The remaining notes are on the crystal's structure and ground state.", "The gap of a halide in r²SCAN is typically 25 to 35% too narrow, by our tests."], "caution": "The crystal's structure or ground state is in some doubt; see the notes after the results.", "structure": {"cell": {"a": 4.695, "c": 6.354}, "sites": [["Be", "4a", 0.1845, 0.1845, 0], ["F", "8b", 0.132, 0.7669, 0.4431]], "relaxed_in": "r²SCAN", "starting_structure": "a calculated one from the Materials Cloud three-dimensional crystals database, as copied in the data set Massive Atomic Diversity"}, "values": {"electron_mass_mₑ": 0.68, "electron_masses_by_direction_mₑ": {"in the ab plane": 0.68, "along c": 0.67}, "electron_density_of_states_mass_mₑ": 0.67, "effective_density_of_conduction_states_at_300_K_per_cm3": 1.4e+19, "conduction_bottom_at": "Γ", "distance_to_the_next_conduction_band_eV": 3.03, "hole_mass_mₑ": 6.6, "hole_masses_by_direction_mₑ": {"in the ab plane": 7.6, "along c": 5.3}, "hole_density_of_states_mass_mₑ": 5.7, "effective_density_of_valence_states_at_300_K_per_cm3": 3.4e+20, "valence_top_at": "Γ", "distance_to_the_next_valence_band_eV": 0.17}, "ground_state": {"method": "r²SCAN", "program": "dft", "energy_above_hull_meV_per_atom": 6, "magnetic_order": "none"}, "notes_on_the_results": {"notes": ["The remaining notes are on the crystal's structure and ground state.", "The crystal lies 6 meV per atom above another structure of this formula, a measured one (COD 4324085) in space group P3_121."]}, "run_times": {"this_property": ["r²SCAN single point with band energies, 2 runs (12 atoms, 64 k-points): 10 s (bands at 50 k-points) and 14 s (bands at 133 k-points) on 4 vCPUs (AMD EPYC).", "r²SCAN single point with band energies, 3 runs (12 atoms, 64 k-points): from 9 s to 10 s (both of those: bands at 320 k-points) on 16 vCPUs (AMD EPYC), summing to 29 s.", "BoltzTraP2, band interpolation and Boltzmann transport (12 atoms, 6 bands, 370 irreducible k-points): 5 s on 4 vCPUs (Intel Xeon).", "Together these used 9.7 vCPU-minutes."]}}